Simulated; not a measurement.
{"formula": "Ag2TeO3", "space_group": "P2_1/c", "property": "large polarons", "method": {"name": "r²SCAN, by Fröhlich's model and Feynman's solution of it, from the band masses, the Born charges and the vibrations at Γ", "program": "dft", "known_error": "In our tests on six simple semiconductors and halides, the electrons' coupling lay within 20% of the value that follows from measurements in five (listed by Devreese, arXiv:cond-mat/0004497) and was half of it in CuCl (whose measured phonon we took from memory), and holes, edges of d or f bands and compounds of Pb, Bi or Po weren't tested."}, "notes": ["Spin–orbit coupling is left out. Where an edge is made of the levels of Te, other than s levels, it can change that carrier's mass severalfold, and the other values change with the mass.", "Masses are in electron masses, at the polar phonons' energy from each band edge, and α is the Fröhlich coupling. The model leaves out short-range forces, which can trap a carrier whatever its α.", "Here k is in the reciprocal vectors of the cell that is given.", "The remaining notes are on the crystal's structure and ground state.", "r²SCAN puts Cu's and Ag's filled d levels too high, so such a compound's gap is typically 0.8 to 1.5 eV too narrow, and can close."], "values": {"electron_frohlich_coupling": 2.46, "electron_polaron_binding_meV": 81, "electron_polaron_mass_m_e": 1.7, "hole_frohlich_coupling": 3.54, "hole_polaron_binding_meV": 119, "hole_polaron_mass_m_e": 4.9, "mean_longitudinal_polar_phonon_meV": 32}, "structure": {"cell": {"a": 4.912, "b": 10.467, "c": 7.149, "beta": 93.43}, "sites": [["Ag", "4e", 0.2635, 0.0737, 0.3861], ["Ag", "4e", 0.2625, 0.7521, 0.8867], ["Te", "4e", 0.2427, 0.0978, 0.8642], ["O", "4e", 0.1409, 0.611, 0.6277], ["O", "4e", 0.2424, 0.531, 0.1799], ["O", "4e", 0.2753, 0.2377, 0.6997]], "relaxed_in": "r²SCAN", "starting_structure": "a measured one from the Crystallography Open Database"}, "ground_state": {"method": "r²SCAN", "program": "dft", "energy_above_hull_meV_per_atom": 32, "magnetic_order": "none"}, "notes_on_the_results": {"notes": ["ε∞ is 5.28 and ε₀ is 11.8, and 1/ε∞ − 1/ε₀, as a mean over directions, is 0.104. The longitudinal polar modes that screen most lie between 7 and 85 meV. One mean stands for them only roughly.", "Electrons, at Γ: the conductivity mass is 1.0, and α uses ⟨√m⟩² = 1.1. Summed over the polar modes, α is 2.46, and with a mean phonon of 32 meV the length √(ħ/2mω) is 10.5 Å. The polaron is bound by 80.9 meV, and its mass is 1.7. With the band's anisotropy, the coupling is taken to add to the polaron's mass as α = 2.73 would in a round band. By direction and band, the masses run from about 0.73 to 2.8 or more, so one mass stands for them only roughly.", "Holes, at the zone-boundary point k = (0.5, 0, 0): the conductivity mass is 2.2, and α uses ⟨√m⟩² = 2.2. Summed over the polar modes, α is 3.54, and with a mean phonon of 32 meV the length √(ħ/2mω) is 7.3 Å. The polaron is bound by 119 meV, and its mass is 4.9."]}, "run_times": {"this_property": ["r²SCAN DFPT Γ-point phonons, permittivity and Born charges with their ground state (24 atoms, 48 k-points, further k-points of its own for the field's response): 2.0 min on 16 vCPUs (Intel Xeon).", "r²SCAN single point with band energies, 2 runs (24 atoms, 36 k-points, bands at 105 k-points): 25 to 31 s each on 16 vCPUs (AMD EPYC).", "r²SCAN single point with band energies (24 atoms, 36 k-points, bands at 1 k-point): 15 s on 4 vCPUs (AMD EPYC).", "Together these used 48 vCPU-minutes."]}}